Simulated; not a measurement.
{"formula": "BI3", "space_group": "P6_3/m", "property": "spin–orbit splittings at the band edges", "method": {"name": "r²SCAN with spin–orbit coupling", "program": "dft", "known_error": "In our tests on 11 semiconductors with no atom heavier than tellurium, r²SCAN's split-off energies were typically 5% under the measured ones (in Carrier and Wei, arXiv:cond-mat/0403409), while its gaps are usually too narrow, and its spin splittings have had only one test against measurement (Sakano et al., arXiv:1205.3005)."}, "notes": ["The bands, and so the gap, were made self-consistent with spin–orbit coupling, with no atom moved.", "The crystal has an inversion, which with time reversal keeps every level twofold, so no band's spins are split.", "Coordinates of k are in the reciprocal axes of the conventional cell.", "The remaining notes are on the crystal's structure and ground state.", "In a crystal of molecules, the gap in r²SCAN+rVV10 was typically 35 to 45% narrower than by G₀W₀ in our tests.", "With spin–orbit coupling a gap in r²SCAN+rVV10 is usually too narrow, so it needn't be nearer the real one than the gap without."], "values": {"r²SCAN_gap_without_the_coupling_eV": 2.91, "r²SCAN_gap_with_the_coupling_eV": 2.77, "valence_top_at": "K", "conduction_bottom_at": "near k = (0, 0, 0.33)", "valence_spin_splitting_meV": 0, "valence_spin_splitting_coefficient_α_eV_Å": 0, "conduction_spin_splitting_meV": 0, "conduction_spin_splitting_coefficient_α_eV_Å": 0}, "structure": {"cell": {"a": 6.982, "c": 7.19}, "sites": [["B", "2c", "1/3", "2/3", 0.25], ["I", "6h", 0.0388, 0.3545, 0.25]], "relaxed_in": "r²SCAN+rVV10", "starting_structure": "a measured one from the Crystallography Open Database"}, "ground_state": {"method": "r²SCAN+rVV10", "program": "dft", "energy_above_hull_meV_per_atom": 0, "magnetic_order": "none"}, "notes_on_the_results": {"notes": ["Without the coupling, neither edge is a threefold level that lies clear of the other bands, so no split-off energy is given."]}, "run_times": {"this_property": ["r²SCAN single point, 2 runs (8 atoms): 7 s (4×4×4 k-mesh) and 11 s (162 k-points) on 4 vCPUs (AMD EPYC).", "r²SCAN single point with band energies, 2 runs (8 atoms, 4×4×4 k-mesh): 9 s (bands at 18 k-points) and 14 s (bands at 34 k-points) on 4 vCPUs (AMD EPYC).", "r²SCAN+SOC single point with band energies (8 atoms, 4×4×4 k-mesh, with a search for the band edges over many further k-points): 8 s on 16 vCPUs (AMD EPYC).", "Together these used 4.9 vCPU-minutes."]}}